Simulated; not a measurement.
{"property": "formation energy and charge levels of a defect in a 2D semiconductor or insulator", "host": "monolayer h-BN (honeycomb)", "formula": "BN", "defect": "Nb on a site of B beside an adatom of H", "symbol": "Nb_B–H_ad", "series": ["Atoms on a site of B, beside an adatom of H, in monolayer h-BN, with what is put in changing", "Monolayers with Nb on the site of a cation beside H as an adatom, with the host changing"], "method": "Plane-wave PAW DFT in our DFT code, on a free-standing monolayer that repeats only in its plane, with no symmetry and no vibrations. r²SCAN+rVV10 made 95 rough relaxations in a cell of 50 sites at one k-point, from different sites, remade bonds, random moves and net spins, and from the lowest neutral shapes among 120 relaxations in a learned potential. The search had no starts from the learned potential PET-MAD. In 3,051 other cases its starts gave a neutral form over 0.1 eV (4% of a typical gap) below the other first starts' in 1.0%, and such a form of another defect in 2.4%. That test covered only neutral states. r²SCAN+rVV10 relaxed the lowest few at each charge in the main cell of 162 sites at Γ, and HSE06, which has no dispersion here, relaxed the lowest few of those, and each charge's shape at the next. r²SCAN+rVV10 also tried HSE06's lowest. rev-vdW-DF2 relaxed only r²SCAN+rVV10's lowest, or failing that HSE06's. Each of these three functionals has its own lattice, which is held. Forces were brought under 0.025 eV/Å. The charges from −2 to +2 were tried. The screened hybrid is a single point on HSE06's structure. It is r²SCAN with a share of exact exchange that follows the sheet's calculated screening, from 18% at short range to 100% at long range. Spin–orbit coupling is only in the values that name it, which are single points with any moment along the normal. Each listed charge's lowest state in the main cell was tested by our DFT code's search for lower electronic states. A charged cell is corrected to a lone defect by our own form of the dielectric-slab correction (after Komsa and others, Phys. Rev. X 4, 031044), with r²SCAN+rVV10's static polarisabilities and the far atoms' potentials.", "lab_check_and_known_error": "This kind missed its lab check for levels, sites and ionisation energies, and passed it for the type of doping. The levels were measured by tunnelling in Mo and W dichalcogenides on substrates, while these sheets are free, and are themselves uncertain by 0.1 to 0.35 eV. With spin–orbit shifts added, HSE06's one-electron levels missed 21 measured depths by 0.30 eV on average (14% of the gap, against a mark of 10%), mostly by being shallower, and ordered 87% of clearly different pairs rightly. Its charge transition levels missed 12 by 0.29 eV (15%), the screened hybrid's by 0.27 (14%), and both ordered only 55% rightly. HSE06 had the measured type of doping in 24 of 26 cases, and the site, shape or spin in 10 of 14, some of them measured on thicker crystals, and two hosts' ionisation energies missed by 3% on average. Before doubtful measurements were set aside those were 25 of 29, 10 of 15 and, for three hosts, 6%. No formation energy was checked against a measurement. In r²SCAN+rVV10, and mostly in Mo and W dichalcogenides, a cell about twice as large moved formation energies and levels by 0.02 eV on average (under 1% of the mean energy or gap), though a shallow carrier's can move by 0.2. In that functional VASP repeated 49 formation energies to 0.02 eV on average (0.7% of their mean size), and 99 levels to under 0.01 eV (0.3% of the gap). In 59 cases from across this kind, a search with three times the starts found an HSE06 state that was over 0.1 eV lower (4% of a typical gap) at 10 of 195 charges, by up to 0.85 eV, though at none in a Mo or W dichalcogenide.", "definitions": "A defect counts as named while its guests stay near their sites and no other atom leaves its own by most of a bond. Other defects of the same atoms, such as swaps, weren't searched in full. Charge transition levels are thermodynamic, between the lowest shapes and spins found at each charge, and include the weakly screened energy of charging a sheet in vacuum. Of the band gaps, only the screened hybrid's and G₀W₀'s have that energy too, so a level just beyond another method's edge (a negative depth) can be inside a free sheet's gap. The screened hybrid's depths can be a few tenths of an eV too large, as its gap is mostly wider than G₀W₀'s and lacks spin–orbit coupling. A substrate or a dielectric would narrow the gap, and make donors and acceptors shallower. A carrier spreads over the cell if its mean weight on the outer half of the atoms is over 60% of that on all. A charge that is only such a carrier isn't counted, and a method that doesn't hold a charge has no value for its levels. A defect that is positive at mid-gap acts as a donor, and one that is negative as an acceptor, while a neutral one may still be a deep trap. There two charges are given where a level lies within 0.1 eV, and a neutral defect's spread carrier counts as given up. The screening length is 2π times the in-plane polarisability. One-electron levels are Kohn–Sham eigenvalues above that method's valence band, aligned by the far atoms with no charge correction. They're among the ten bands on either side of the last filled one, less those that spread over the cell. Without spin or spin–orbit coupling each holds two electrons. HSE06's solid reservoirs have r²SCAN+rVV10's cells, which are scaled to its own minimum unless they hold layers, chains or molecules. In a limit that is rich in one of the host's elements, the monolayer sets the other's, and no further compound is considered. A method in which the monolayer is unstable against its elements has no such limits. Heights count from the bent sheet, and nearest atoms are in Å from the defect's middle, with z along the normal. Moments are Hirshfeld's. A small v is a vacancy.", "notes": ["The bottom of this sheet's conduction band is a weakly bound state near the vacuum level, so depths from it are less sure.", "Nb_B–H_ad(+1) bends or strains the whole cell, so its energy depends on the cell's size.", "Nb_B–H_ad(-1) bends or strains the whole cell, so its energy depends on the cell's size.", "In r²SCAN+rVV10 the level to the charge +2 lies well inside the valence band, and isn't listed.", "At the charge -2, HSE06 didn't hold a further electron at the defect."], "host_values": {"lattice_constants_Å": {"HSE06": [2.495], "r²SCAN+rVV10": [2.499], "rev-vdW-DF2": [2.509]}, "bonds_in_HSE06_Å": {"B–N": [1.44]}, "band_gap_eV": {"HSE06": 5.67, "screened hybrid": 7.72, "r²SCAN+rVV10": 5.21, "rev-vdW-DF2": 4.36, "r²SCAN+rVV10 with spin–orbit coupling": 5.21, "G₀W₀ from r²SCAN, on HSE06's structure": 7.34}, "valence_band_from_the_vacuum_eV": {"HSE06": -6.57, "screened hybrid": -7.85, "r²SCAN+rVV10": -6.04, "rev-vdW-DF2": -5.97, "r²SCAN+rVV10 with spin–orbit coupling": -6.04}, "static_screening_length_in_r²SCAN+rVV10_Å": 8.6, "formation_energy_eV_per_formula_unit": {"HSE06": -2.67, "r²SCAN+rVV10": -2.69, "rev-vdW-DF2": -2.55}}, "formation_energy_when_neutral_eV": {"caution": "Some of these results are doubtful; see the notes after them.", "from bcc Nb, H₂ gas and α-B": {"HSE06": 4.85, "r²SCAN+rVV10": 4.99, "rev-vdW-DF2": 5.1}, "on the two limits": "They are lower bounds, since a guest's own compounds with the host's elements may form first, which can raise them by several eV.", "B-rich, with Nb from bcc Nb and H from H₂ gas": {"HSE06": 4.85, "r²SCAN+rVV10": 4.99, "rev-vdW-DF2": 5.1}, "N-rich, with Nb from bcc Nb and H from H₂ gas": {"HSE06": 2.18, "r²SCAN+rVV10": 2.3, "rev-vdW-DF2": 2.55}, "notes_on_the_results": {"caution": ["The defect bends or strains the whole cell, so its energies depend on the cell's size, and a substrate would change them."]}}, "energy_to_part_it_into_its_two_neutral_defects_eV": {"HSE06": 3.36, "r²SCAN+rVV10": 3.33, "rev-vdW-DF2": 3.47}, "charge_with_the_Fermi_level_at_mid_gap": {"HSE06": "0", "screened hybrid": "0", "r²SCAN+rVV10": "0", "rev-vdW-DF2": "0"}, "charges_stable_within_the_gap": {"HSE06": [1, 0, -1], "screened hybrid": [1, 0, -1]}, "charge_transition_levels": [{"transition": "(+1/0)", "from_the_vacuum_eV": {"HSE06": -4.77, "screened hybrid": -4.9, "r²SCAN+rVV10": -4.63, "rev-vdW-DF2": -4.66, "r²SCAN+rVV10 with spin–orbit coupling": -4.64}, "above_the_valence_band_eV": {"HSE06": 1.8, "screened hybrid": 2.95, "r²SCAN+rVV10": 1.41, "rev-vdW-DF2": 1.31, "r²SCAN+rVV10 with spin–orbit coupling": 1.41}, "below_the_conduction_band_eV": {"HSE06": 3.87, "screened hybrid": 4.77, "r²SCAN+rVV10": 3.8, "rev-vdW-DF2": 3.05, "r²SCAN+rVV10 with spin–orbit coupling": 3.8}}, {"transition": "(0/-1)", "from_the_vacuum_eV": {"HSE06": -1.93, "screened hybrid": -2.02, "r²SCAN+rVV10": -1.88, "rev-vdW-DF2": -2.02, "r²SCAN+rVV10 with spin–orbit coupling": -1.88}, "above_the_valence_band_eV": {"HSE06": 4.64, "screened hybrid": 5.82, "r²SCAN+rVV10": 4.16, "rev-vdW-DF2": 3.96, "r²SCAN+rVV10 with spin–orbit coupling": 4.16}, "below_the_conduction_band_eV": {"HSE06": 1.03, "screened hybrid": 1.9, "r²SCAN+rVV10": 1.05, "rev-vdW-DF2": 0.41, "r²SCAN+rVV10 with spin–orbit coupling": 1.05}}], "agreement_of_the_methods": "HSE06, r²SCAN+rVV10 and rev-vdW-DF2 agree on the sign of the formation energy from the elements, and span 0.25 eV, or 5% of the largest. HSE06, screened hybrid, r²SCAN+rVV10 and rev-vdW-DF2 agree on its charge at mid-gap. From the vacuum, the 4 functionals' (+1/0) levels span 0.27 eV, or 5% of HSE06's gap. From the vacuum, the 4 functionals' (0/-1) levels span 0.14 eV, or 2% of HSE06's gap.", "states": [{"charge": 1, "method": "HSE06", "net_spin_μB": 0, "structure": "One Nb lies 1.13 Å along the normal from a site of B, with 1 H at 1.79 Å, 3 N at 1.87 Å and 6 B at 2.87 Å. One H lies 2.92 Å from the sheet's middle plane, in line with a site of B along the normal, with 1 Nb at 1.79 Å. The sheet bends by 0.9 Å across the cell. The Nb and the H are 1.79 Å apart.", "Bader_charges_e": ["Nb +2.41", "H -0.48"], "one_electron_levels_in_the_gap_eV": {"HSE06": ["2.82 (×2): empty, 58% on Nb, 22% on N, 13% on B, 6% on H", "4.49: empty, 39% on Nb, 25% on N, 18% on B, 18% on H", "4.55 (×2): empty, 35% on Nb, 30% on N, 19% on H, 15% on B", "5.44: empty, 75% on B, 24% on N"], "r²SCAN+rVV10 with spin–orbit coupling": ["1.89 (×2): empty", "1.94 (×2): empty", "3.70 (×2): empty", "3.74 (×2): empty", "3.81 (×2): empty", "4.69 (×2): empty", "4.94 (×4): empty", "5.10 (×2): empty", "5.18 (×2): empty"]}, "charge_correction_eV": 0.89, "nearest_atoms": ["Nb 0.00 0.00 1.96", "H 0.01 0.00 3.75", "N 0.00 1.66 1.08", "N 1.43 -0.82 1.08", "N -1.44 -0.83 1.09", "B 2.58 0.00 0.71", "B 1.29 -2.24 0.72", "B 1.29 2.25 0.72", "B -1.30 2.25 0.72", "B -2.60 0.00 0.73", "B -1.31 -2.24 0.72", "N 2.50 1.45 0.66", "N -0.01 -2.89 0.67", "N -2.51 1.45 0.67"]}, {"charge": 0, "method": "HSE06", "net_spin_μB": 1, "structure": "One Nb lies 1.31 Å along the normal from a site of B, with 1 H at 1.83 Å, 3 N at 1.95 Å and 6 B at 2.93 Å. One H lies 3.15 Å from the sheet's middle plane, in line with a site of B along the normal, with 1 Nb at 1.83 Å. The sheet bends by 0.9 Å across the cell. The Nb and the H are 1.83 Å apart.", "largest_moments_μB": ["Nb 0.83"], "Bader_charges_e": ["Nb +2.13", "H -0.57"], "one_electron_levels_in_the_gap_eV": {"HSE06": ["2.21: up, filled, 63% on Nb, 22% on N, 10% on B, 5% on H", "4.15: up, empty, 62% on Nb, 19% on N, 12% on B, 7% on H", "5.18: up, empty, 36% on Nb, 26% on N, 22% on B, 16% on H", "5.46: up, empty, 31% on Nb, 27% on N, 24% on H, 18% on B", "5.55: up, empty, 29% on Nb, 28% on N, 22% on B, 21% on H", "4.54: down, empty, 62% on Nb, 18% on N, 13% on B, 7% on H", "5.26: down, empty, 57% on Nb, 18% on N, 17% on B, 7% on H", "5.43: down, empty, 30% on N, 28% on Nb, 27% on B, 15% on H"], "r²SCAN+rVV10 with spin–orbit coupling": ["2.37: filled", "3.14: empty", "3.57: empty", "4.35: empty", "4.41: empty", "4.66: empty", "4.69: empty", "4.83: empty", "4.94: empty", "5.00: empty"]}, "nearest_atoms": ["Nb -0.01 0.00 2.16", "H 0.02 0.00 3.99", "N -1.42 -0.81 1.07", "N 1.43 -0.84 1.14", "N -0.02 1.64 1.09", "B -1.30 -2.19 0.72", "B 1.24 2.21 0.73", "B -2.57 -0.02 0.73", "B 2.55 -0.03 0.75", "B -1.28 2.23 0.73", "B 1.29 -2.21 0.75", "N 2.49 1.44 0.68", "N 0.00 -2.89 0.68", "N -2.52 1.45 0.68"]}, {"charge": -1, "method": "HSE06", "net_spin_μB": 2, "structure": "One Nb lies 1.49 Å along the normal from a site of B, with 1 H at 1.90 Å and 3 N at 2.04 Å. One H lies 3.38 Å from the sheet's middle plane, in line with a site of B along the normal, with 1 Nb at 1.90 Å. The sheet bends by 1.0 Å across the cell. The Nb and the H are 1.90 Å apart.", "largest_moments_μB": ["Nb 1.68"], "Bader_charges_e": ["Nb +1.77", "H -0.67"], "one_electron_levels_in_the_gap_eV": {"HSE06": ["0.15: up, filled, 79% on N, 10% on B, 6% on Nb, 5% on H", "0.55 (×2): up, filled, 79% on N, 15% on B, 6% on Nb", "1.01: up, filled, 70% on H, 18% on N, 9% on Nb", "3.86 (×2): up, filled, 69% on Nb, 17% on N, 8% on B, 6% on H", "0.21: down, filled, 81% on N, 10% on B", "0.66 (×2): down, filled, 81% on N, 15% on B", "1.07: down, filled, 74% on H, 15% on N, 9% on Nb"], "r²SCAN+rVV10 with spin–orbit coupling": ["0.15: filled", "0.21: filled", "0.56 (×2): filled", "0.65 (×2): filled", "1.06: filled", "1.14: filled", "3.90: filled", "3.96: filled", "5.20: empty"]}, "charge_correction_eV": 0.98, "nearest_atoms": ["Nb 0.00 0.00 2.37", "H 0.00 -0.01 4.27", "N 1.42 -0.82 1.15", "N -1.42 -0.82 1.15", "N 0.00 1.65 1.16", "B -1.29 -2.17 0.76", "B 1.29 -2.17 0.76", "B -2.53 -0.02 0.77", "B 2.53 -0.02 0.77", "B -1.24 2.21 0.78", "B 1.24 2.21 0.78", "N 0.00 -2.88 0.70", "N 2.50 1.45 0.72", "N -2.50 1.45 0.72"]}], "lowest_neutral_shapes_of_the_search": [{"method": "r²SCAN+rVV10, roughly, in the small cell", "above_the_lowest_eV": 0.0, "net_spin_μB": 1, "structure": "One Nb lies 1.33 Å along the normal from a site of B, with 1 H at 1.84 Å, 3 N at 1.96 Å and 6 B at 2.93 (×3) and 2.94 (×3) Å. One H lies 3.17 Å from the sheet's middle plane, in line with a site of B along the normal, with 1 Nb at 1.84 Å. The sheet bends by 0.6 Å across the cell. The Nb and the H are 1.83 Å apart."}, {"method": "r²SCAN+rVV10, roughly, in the small cell", "above_the_lowest_eV": 1.5, "net_spin_μB": 3, "structure": "One Nb lies 1.49 Å along the normal and 0.29 Å sideways from a site of B, with 3 N at 2.02 (×2) and 2.27 Å and 4 B at 2.88 (×2) and 2.96 (×2) Å. One H lies 0.85 Å along the normal and 0.60 Å sideways from a site of B, with 1 N at 1.01 Å. The sheet bends by 0.4 Å across the cell. The Nb and the H are 2.42 Å apart."}, {"method": "r²SCAN+rVV10, roughly, in the small cell", "above_the_lowest_eV": 1.6, "net_spin_μB": 1, "structure": "One Nb lies 1.19 Å along the normal and 0.10 Å sideways from a site of B, with 3 N at 1.83, 1.90 and 1.92 Å and 6 B at 2.87 (×2), 2.89, 2.91 (×2) and 2.95 Å. One H lies 1.49 Å from the sheet's middle plane, leaning from its nearest atom, with 1 B at 1.23 Å. The sheet bends by 0.5 Å across the cell. The Nb and the H are 3.41 Å apart."}], "run_times": ["r²SCAN+rVV10 single point in our DFT code (50 atoms): 9 s on 4 vCPUs (AMD EPYC).", "r²SCAN+rVV10 rough relaxations of the search, up to eight in turn, in our DFT code, 18 runs (51 atoms): 49 to 4,228 s each on 4 vCPUs (AMD EPYC 9755).", "relaxations with a learned potential, and not DFT (51 atoms): 10 s on one shared H100.", "r²SCAN+rVV10 single point in our DFT code, 5 runs (162 to 163 atoms): 28 to 203 s each on 16 vCPUs (AMD EPYC, AMD EPYC 9755).", "r²SCAN+rVV10 relaxation in our DFT code, 5 runs (163 atoms): 153 to 2,597 s each on 16 vCPUs (AMD EPYC 9755).", "HSE06 single point in our DFT code (162 atoms): 16 s on one H200.", "HSE06 relaxation in our DFT code, 8 runs (163 atoms): 15 to 47 s each on one H100.", "HSE06 search for a lower electronic state in our DFT code, 3 runs (163 atoms): 33 to 99 s each on one H100.", "r²SCAN+rVV10 search for a lower electronic state in our DFT code, 3 runs (163 atoms): 281 to 783 s each on 16 vCPUs (AMD EPYC 9755).", "screened hybrid single point in our DFT code (162 atoms): 33 s on one H200.", "screened hybrid single point with a search for a lower electronic state in our DFT code, 3 runs (163 atoms): 40 to 239 s each on one H100.", "rev-vdW-DF2 single point in our DFT code (162 atoms): 27 s on 16 vCPUs (AMD EPYC).", "rev-vdW-DF2 relaxation with a search for a lower electronic state in our DFT code, 3 runs (163 atoms): 160 to 896 s each on 16 vCPUs (AMD EPYC 9755).", "r²SCAN+rVV10 spin–orbit single point in our DFT code (162 atoms): 14 s on one H200.", "r²SCAN+rVV10 spin–orbit single point with a search for a lower electronic state in our DFT code, 3 runs (163 atoms): 16 to 54 s each on one H100."]}